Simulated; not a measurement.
{"what": "Modifying a surface, as before an etch: added Cl, on bare Mo(110)", "coverage": "12 Cl atoms in the cell, which is 14.3 per nm², or 1 for each (1×1) cell of the unreconstructed face", "series": "The coverage changes, through 1, 3, 4, 6, 9 and 12 in the cell.", "method": "Plane-wave PAW DFT in our DFT code, with a smooth cutoff centred on 570 eV, a shifted 4×4 mesh, a dipole correction, and Gaussian smearing of 0.2 eV, extrapolated to zero. Slabs and gases were relaxed in r²SCAN+rVV10. RPBE and rev-vdW-DF2 are single points on the r²SCAN+rVV10 structures and lattice, and of those only rev-vdW-DF2 has dispersion. The cell keeps the untreated lattice, so a modified layer can be strained. Energies have no zero-point, thermal or spin–orbit terms, and none is a barrier. Each slab's energy had a search for lower electronic states, spin-polarised ones included. Each gas is the lowest of a few shapes, in each functional's own lowest spin, which needn't be the measured ground state.", "starting_surface": "Mo₆₀, over 83.9 Å². The slab was cut from the bulk crystal, with 5 atomic layers. The lowest 2 are held at the bulk's places.", "search": "Basin hopping with short anneals, on the learned potentials PET-MAD-XS and PET-MAD-S (1.6), which have no spin, tried 21,180 structures, with the added atoms on the surface, in its bonds and beneath it. From the lowest, 400 more were tried on another learned potential. In at least one round the lowest there didn't count, as part of its layer had come off or stood too high. The lowest structures on like materials, at a lower coverage (repeated at other sites) and with other added elements were also tried here, first on a learned potential. The surface's own atoms could move, but none was added or lost. A structure didn't count if a molecule had come off, if two like added atoms had bonded, if one lay among the held atoms, or if it stood over 6 Å above the starting top. As that limit had refused lower structures here, a last search of 3,210 more, and then on the other potential, allowed 9 Å. DFT calculated 27 of them and relaxed 16, with PET-MAD-S choosing the optimiser's steps. DFT ranked them without spin, apart from the few that had a search for lower states, and then tried 17 of the others again with spin. The lowest in this cell needn't be the real surface's form, nor one that it can reach.", "known_errors": "This kind's check against measurements passed for structures, and missed for energies and levels. In r²SCAN+rVV10, 25 bond lengths of adatoms on metals, Si and Ge were off by a mean 1.3% (0.03 Å), and the commonest site was right in all 30 layers, though for I on Ni(100) the lowest structure was a rebuilt one, and not the measured overlayer. It overbound H, O, Cl and I on metals by a mean 12% of the bond to the free atom (0.41 eV in 14 cases, against a mark of 8%), and by 28% in the four with a halogen. On those 14, rev-vdW-DF2 erred by 12% and RPBE by 5%. They take the lowest calculated coverage, which can be below the measured one. In r²SCAN+rVV10, eight changes of a work function, ionisation energy or electron affinity were off by a mean 38% (0.51 eV, against a mark of 25%), and 11 of 12 measured signs were right. The largest error was 87% (2.6 eV), for O on diamond, where the search found a rebuilt layer that the real surface needn't have. Against nine measured enthalpies of reactions among main-group gases, the bare electronic energies were off by a mean 2% (0.16 eV) in r²SCAN+rVV10, 8% in RPBE, 5% in rev-vdW-DF2 and 2% in HSE06. Against four of tungsten's fluorides, which also lack spin–orbit coupling, r²SCAN+rVV10 overbound by a mean 7% (0.9 eV). Removal energies haven't been checked against measurements, and aren't etch rates. They can jump by several eV between coverages, with how well the hole heals. Of about 1,600 whose remaining atoms another calculation also reached, a fifth were over 10% lower with the rest in its lowest known form. RPBE's removal energies can be far below the others'. In one test each on Si, TiN and HfO₂, relaxing the slabs in RPBE at its own volume raised them by 1, 5 and 19% (up to 0.65 eV), which closed under a fifth of that difference. A second search, twice as hard and from another seed, ended over 0.05 eV a cell above or below the first in 3 of 78 plain overlayers, and in 33 of 76 rebuilt layers. Those 33 differed by a median 3% of the mean reaction energy (0.04 eV), and four by over 10%. On the same structures and one k-point, VASP differed from our DFT code by a mean 0.7% in both 173 reaction energies (0.01 eV) and 100 removal energies (0.03 eV). Lower structures can still have been missed. A rebuilt layer's shift of levels depends on the structure that its search ended in, which all the methods share. In 76 such layers a second search moved it by a mean 22% (0.24 eV) in r²SCAN+rVV10, and by up to 2 eV, with a change of sign. It moved 78 plain overlayers' shifts by a mean 4%, and seven of those by 0.05 to 0.5 eV. We relaxed two coverages of F on this face again in r²SCAN+rVV10, on a slab with two more free layers. That moved their mean energies from F₂ by under 1%, and their changes of the work function by at most 0.07 eV (3%).", "lowest_structure_in_r²SCAN+rVV10": "Back bonds broken in the cell: 6. Added atoms that lie beneath a neighbour: 2. Atoms other than H, N, O, S and halogens that lie over 1.2 Å from the starting places that they best match: 1 Mo (up to 6.8 Å; 1 lifted by over 1.5 Å, and at most 4.8). A lifted Mo is in a nearly free MoCl₄ molecule, as its one bond to the rest is 2.77 Å long, against 2.25 for its shortest.", "reaction_energies_eV (negative is downhill)": [{"reaction": "1/2 Cl₂(g) → Cl(surface)", "mean_from_the_starting_surface": {"r²SCAN+rVV10": -2.36, "RPBE": -1.71, "rev-vdW-DF2": -2.12}, "methods_on_its_sign": "they agree", "mean_from_9_to_12_in_the_cell": {"r²SCAN+rVV10": -1.28, "RPBE": -1.05, "rev-vdW-DF2": -0.99}}, {"reaction": "Cl(g) → Cl(surface)", "mean_from_the_starting_surface": {"r²SCAN+rVV10": -3.67, "RPBE": -3.0, "rev-vdW-DF2": -3.54}, "methods_on_its_sign": "they agree"}, {"reaction": "HCl(g) → Cl(surface) + 1/2 H₂(g)", "mean_from_the_starting_surface": {"r²SCAN+rVV10": -1.4, "RPBE": -0.8, "rev-vdW-DF2": -1.26}, "methods_on_its_sign": "they agree"}], "taking_off_an_atom": {"about": "The energy to take one atom of the surface into the gas, alone or with ligands from within 5 Å. PET-MAD-S ranked up to 12 unlike atoms that have enough within that reach, mostly with only their own and the nearest others, and DFT relaxed what the easiest of those left behind. That had no further search, so each value is an upper bound on its reaction's energy in this cell. A lone atom was taken from a modified site. Bonds and moves are net changes, since a like atom can drop into the hole. Only these products were tried.", "from_this_surface": [{"leaves_as": "MoCl₄(g)", "its_unpaired_electrons_in_r²SCAN+rVV10": 2, "energy_eV": {"r²SCAN+rVV10": 0.61, "RPBE": -0.53, "rev-vdW-DF2": 0.51}, "methods_on_the_sign": "they disagree, though the two with dispersion agree", "bonds_cut": {"Mo–Cl": 1}, "its_ligands": "It had 4 of its 4 ligands already.", "atoms_tried": 1, "largest_move_of_the_rest_Å": 0.15}, {"leaves_as": "MoCl₅(g)", "its_unpaired_electrons_in_r²SCAN+rVV10": 1, "energy_eV": {"r²SCAN+rVV10": 1.98, "RPBE": 0.13, "rev-vdW-DF2": 1.52}, "methods_on_the_sign": "they agree", "bonds_cut": {"Mo–Cl": 3}, "its_ligands": "It had 5 of its 5 ligands already.", "atoms_tried": 1, "largest_move_of_the_rest_Å": 0.31}], "from_the_starting_surface": [{"leaves_as": "Mo(g)", "its_unpaired_electrons_in_r²SCAN+rVV10": 6, "energy_eV": {"r²SCAN+rVV10": 7.62, "RPBE": 7.07, "rev-vdW-DF2": 8.24}, "methods_on_the_sign": "they agree", "bonds_cut": {"Mo–Mo": 6}, "atoms_tried": 1, "largest_move_of_the_rest_Å": 0.08}]}, "the_modified_layer": {"about": "All in r²SCAN+rVV10, as means over each group. For the surface's own atoms, two numbers are the values before and after the modification. Bonds are judged by distance. A back bond joins two of the starting surface's atoms, other than H and terminal groups, and counts as broken once it's 25% longer or another atom has gone into it. ICOHP (more negative for a stronger covalent bond, and not a bond energy) and the bond order ICOBI come from our DFT code's own, still provisional projection, and compare only between bonds of the same elements. Bader's charges are left out where their basins are in doubt. Löwdin's depend on the projection, and show only trends.", "added_atoms": [{"atoms": "7 Cl, bonded to 3 Mo", "height_over_those_Å": 1.79, "Bader_charge_e": -0.58, "Löwdin_charge_e": -0.2, "Cl–Mo": {"length_Å": 2.522, "range_Å": [2.41, 2.63], "ICOHP_eV": -2.13, "ICOBI": 0.3}}, {"atoms": "3 Cl, bonded to 1 Mo", "height_over_those_Å": 0.64, "Bader_charge_e": -0.47, "Löwdin_charge_e": -0.25, "Cl–Mo": {"length_Å": 2.255, "ICOHP_eV": -4.79, "ICOBI": 0.98}}, {"atoms": "1 Cl, bonded to 4 Mo, with at least one of those over 0.6 Å above it", "height_over_those_Å": 0.85, "Bader_charge_e": -0.63, "Löwdin_charge_e": -0.27, "Cl–Mo": {"length_Å": 2.671, "range_Å": [2.54, 2.82], "ICOHP_eV": -1.5, "ICOBI": 0.21}}, {"atoms": "1 Cl, bonded to 1 Mo, with at least one of those over 0.6 Å above it", "height_over_those_Å": -0.63, "Bader_charge_e": -0.48, "Löwdin_charge_e": -0.26, "Cl–Mo": {"length_Å": 2.253, "ICOHP_eV": -4.82, "ICOBI": 0.96}}], "lowest_and_highest_added_atom_over_the_starting_top_Å": [1.62, 7.03], "mean_distance_to_the_nearest_like_added_atom_Å": {"Cl": 3.22}, "the_surface's_atoms": [{"atoms": "2 Mo, bonded to 1 Cl of the added atoms", "rise_Å": -0.15, "Bader_charge_e": [-0.07, 0.16], "change_of_Löwdin_charge_e": 0.13, "back_bonds_an_atom": {"before": 6.0, "kept": 6.0}, "kept_back_bonds": {"to": "Mo", "length_Å": [2.695, 2.661], "ICOHP_eV": [-2.27, -2.31], "ICOBI": [0.627, 0.61]}}, {"atoms": "5 Mo, bonded to 2 Cl of the added atoms", "rise_Å": 0.04, "Bader_charge_e": [-0.07, 0.36], "change_of_Löwdin_charge_e": 0.2, "back_bonds_an_atom": {"before": 6.0, "kept": 6.0}, "kept_back_bonds": {"to": "Mo", "length_Å": [2.695, 2.721], "ICOHP_eV": [-2.27, -2.05], "ICOBI": [0.627, 0.56]}}, {"atoms": "4 Mo, bonded to 3 Cl of the added atoms", "rise_Å": 0.11, "Bader_charge_e": [-0.07, 0.47], "change_of_Löwdin_charge_e": 0.23, "back_bonds_an_atom": {"before": 6.0, "kept": 5.0, "broken": 1.0, "new": {"Mo": 0.5}}, "kept_back_bonds": {"to": "Mo", "length_Å": [2.69, 2.76], "ICOHP_eV": [-2.27, -1.93], "ICOBI": [0.632, 0.539]}}, {"atoms": "1 lifted Mo, bonded to 5 Cl of the added atoms", "rise_Å": 4.81, "Bader_charge_e": [-0.07, 1.85], "change_of_Löwdin_charge_e": 1.01, "size_of_the_Hirshfeld_moment_μB": [0, 1.55], "back_bonds_an_atom": {"before": 6.0, "kept": 0.0, "broken": 6.0}}], "broken_back_bonds_in_the_cell": 6, "the_cell's_net_and_summed_absolute_moments_μB": {"after": [2.0, 2.0]}}, "levels_eV": {"work_function_before_and_after": {"r²SCAN+rVV10": [4.66, 5.55], "RPBE": [4.38, 5.32], "rev-vdW-DF2": [4.78, 5.56]}, "its_change": {"r²SCAN+rVV10": 0.89, "RPBE": 0.94, "rev-vdW-DF2": 0.78}}, "other_structures": {"others_that_r²SCAN+rVV10_relaxed_to_within_0.01_to_0.2_eV_a_cell": 0, "some_with_other_sites_or_bonds (which needn't be the next lowest)": [{"r²SCAN+rVV10_energy_above_this_one_eV_a_cell": 0.64, "added_atoms": "7 Cl bonded to 3 Mo; 3 Cl bonded to 1 Mo; 1 Cl bonded to 2 Mo, with at least one of those over 0.6 Å above it; 1 Cl bonded to 3 Mo, with at least one of those over 0.6 Å above it. Broken bonds of the surface's own: 6."}, {"r²SCAN+rVV10_energy_above_this_one_eV_a_cell": 6.16, "added_atoms": "9 Cl bonded to 3 Mo; 3 Cl bonded to 1 Mo. Broken bonds of the surface's own: 0."}]}, "structure": {"about": "Relaxed in r²SCAN+rVV10, in Cartesian Å, and without its 36 deepest atoms.", "cell": [[10.428, 0.0, 0.0], [-3.792, 8.044, 0.0], [0.0, 0.0, 28.0]], "added": ["Cl 0.55 4.08 17.84", "Cl 3.07 4.28 15.55", "Cl -0.28 6.26 15.36", "Cl -0.22 2.40 14.98", "Cl 1.12 4.67 12.89", "Cl -3.39 7.47 12.83", "Cl 5.44 3.26 12.82", "Cl 4.06 6.15 12.70", "Cl -2.09 4.61 12.69", "Cl 2.55 1.87 12.66", "Cl 8.09 1.34 12.47", "Cl 1.45 8.03 12.43"], "others": ["Mo 0.81 4.30 15.61", "Mo 5.28 7.46 10.97", "Mo 7.09 3.21 10.94", "Mo 4.46 1.97 10.91", "Mo 4.74 4.66 10.86", "Mo 2.39 6.15 10.84", "Mo -0.41 4.70 10.84", "Mo 1.39 0.65 10.84", "Mo -2.85 6.05 10.83", "Mo 1.88 3.39 10.83", "Mo -0.02 7.32 10.65", "Mo -0.89 2.01 10.65", "Mo 6.15 5.35 8.77", "Mo 3.34 4.01 8.75", "Mo 3.76 6.74 8.74", "Mo 5.72 2.63 8.69", "Mo 8.07 1.34 8.67", "Mo 2.84 1.35 8.67", "Mo -1.90 4.04 8.66", "Mo 1.41 8.04 8.65", "Mo -1.48 6.67 8.64", "Mo 0.54 2.71 8.64", "Mo 0.96 5.36 8.62", "Mo 6.63 8.03 8.62"]}, "run_times": ["r²SCAN+rVV10 relaxation of the starting surface in our DFT code, with other functionals' single points (60 atoms): 2,404 s on 16 vCPUs (AMD EPYC).", "r²SCAN+rVV10 relaxations of a gas in our DFT code, with other functionals' single points, 7 runs (1 to 6 atoms): 29 to 924 s each on 8 vCPUs (AMD EPYC, Intel Xeon).", "relaxations with the treatment undone, on the learned potential PET-MAD-S (1.6): 31 s on 32 vCPUs (AMD EPYC 9755).", "r²SCAN+rVV10 relaxations of the surfaces that products leave behind, in our DFT code, with other functionals' single points, 2 runs (59 to 66 atoms): 1,392 to 3,934 s each on 32 vCPUs (AMD EPYC, AMD EPYC 9755).", "basin hopping on the learned potentials PET-MAD-XS and PET-MAD-S (1.6), 3 runs (72 atoms): 787 to 2,234 s each on 16 vCPUs (AMD EPYC, Intel Xeon).", "random changes to structures, with no calculation, 3 runs: 4 to 9 s each on 4 vCPUs (AMD EPYC, Intel Xeon).", "relaxations with a learned potential, and not DFT, 8 runs (72 atoms): 1 to 40 s each on one shared H100.", "r²SCAN+rVV10 relaxations of a coverage's candidates in our DFT code, with other functionals' single points, 5 runs (72 atoms): 2,984 to 13,163 s each on 32 vCPUs (AMD EPYC, AMD EPYC 9755, Intel Xeon)."]}